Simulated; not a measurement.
{"formula": "Ca6Mg2P", "space_group": "Fm-3m", "property": "relaxed structure and formation energy", "method": {"name": "r²SCAN", "program": "dft", "known_error": "On alloys and other crystals with few anions or none in our tests, it missed measured formation enthalpies by 0.05 eV per atom and volumes by 1.5% on average. Its competing phases and elements may have used any of our builds. Put on one zero, their energies agreed within 0.13 meV per atom in nine of ten, but about one magnetic run in fifty ended in another state."}, "notes": ["A learned potential took the relaxation's first steps, and DFT finished it. No distortion of lower symmetry was looked for, except any that an order of spins or orbitals brings, so the crystal may be unstable against one.", "The hull is built from a list of measured and predicted phases of these elements, in the same method. Most of those were relaxed by a learned potential and then loosely by DFT, which in a few left the potential's cell as it was.", "The states at the Fermi level are averaged over about 0.1 eV.", "The formation energy is relative to fcc Ca, hcp Mg and black P (measured enthalpies usually start from red P or else from white P, which lies higher).", "Our list of phases has no other structure of this formula, so none was compared."], "caution": "Some of these results are doubtful; see the notes after them.", "values": {"formation_energy_eV_per_atom": -0.338, "energy_above_hull_meV_per_atom": 81, "cohesive_energy_eV_per_atom": 2.48, "band_gap_eV": 0.0, "states_at_fermi_level_per_eV_per_atom": 0.77, "unenhanced_sommerfeld_coefficient_mJ_per_K2_per_mol_of_atoms": 1.82, "density_g_per_cm3": 1.66, "volume_Å3_per_atom": 35.63, "magnetic_order": "ferromagnetic", "kind_of_order_is_decided_in_this_method": false, "net_moment_μB_per_formula_unit": 0.65, "dimensions_of_bonding": 3, "is_polar": false, "nearest_neighbours_Å": {"Ca–P": 2.75, "Ca–Mg": 3.84}, "neighbours": {"Ca": "1 P at 2.75 Å, 8 Ca (4 at 3.80 and 4 at 3.89 Å) and 4 Mg at 3.84 Å", "Mg": "12 Ca at 3.84 Å [cuboctahedron]", "P": "6 Ca at 2.75 Å [PCa₆ octahedron]"}, "lowest_mixture_of_other_formulas": [{"formula": "Ca", "share_of_atoms": 0.37}, {"formula": "CaMg2", "space_group": "P6_3/mmc", "share_of_atoms": 0.333, "formation_energy_eV_per_atom": -0.131, "structure_is_from": "the Materials Project"}, {"formula": "Ca5P3", "space_group": "P6_3/mcm", "share_of_atoms": 0.296, "formation_energy_eV_per_atom": -1.267, "structure_is_by_analogy": true}], "energy_above_that_mixture_meV_per_atom": 81}, "structure": {"cell": {"a": 10.866}, "sites": [["Ca", "24e", 0.253, 0, 0], ["Mg", "8c", 0.25, 0.25, 0.25], ["P", "4a", 0, 0, 0]], "relaxed_in": "r²SCAN", "before_relaxation": {"source": "a calculated one from the Alexandria database", "space_group": "Fm-3m", "cell": {"a": 10.831}, "sites": [["Ca", "24e", 0.2542, 0, 0], ["Mg", "8c", 0.25, 0.25, 0.25], ["P", "4a", 0, 0, 0]]}}, "notes_on_the_results": {"notes": ["The magnetic order is undecided, since no order with opposed spins was tried. DFT often gives a metal weak moments that the real one lacks, so this one's may not be real."]}, "run_times": {"relaxation_and_ground_state": ["The learned potential PET-MAD, first guess at the structure, which DFT may not use (9 atoms): 11 s on 4 vCPUs (Intel Xeon).", "r²SCAN single point, 4 runs (9 atoms): from 6 s (5×5×5 k-mesh, light settings) to 13 s (5×5×5 k-mesh, spin-polarised, light settings) on 4 vCPUs (AMD EPYC), summing to 41 s.", "r²SCAN relaxation, 3 runs (9 atoms, spin-polarised): from 10 s (5×5×5 k-mesh, 4 steps) to 13 s (7×7×7 k-mesh, 2 steps) on 16 vCPUs (AMD EPYC), summing to 36 s.", "r²SCAN single point with band energies (9 atoms, 7×7×7 k-mesh, bands at 47 k-points, spin-polarised): 13 s on 16 vCPUs (AMD EPYC).", "Together these used 17 vCPU-minutes."]}}